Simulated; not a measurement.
{"formula": "Ni2AuIn", "space_group": "P4/mmm", "property": "orbital make-up of the electronic states", "method": {"name": "r²SCAN, with Löwdin's projections of the states", "program": "our DFT code", "known_error": "In our tests on 61 crystals, our DFT code and VASP agreed within 0.05 eV on a centre and 1 point on a share nine times in ten, but another choice of orbitals often changes a share by 10 to 60% of itself, and typically moves a centre by 0.1 eV, or by 0.3 for an early metal's d and 0.7 for a metal's p."}, "notes": ["Our DFT code projects the states on free atoms' orbitals, made orthogonal by Löwdin's method, and our own script averages over energy, so counts and shares are approximate.", "A shell's centre is the mean energy of the middle 80% of its filled states, over all its element's atoms, and its marks are the means around their 10% and 90% points. Its count includes its share of the bonds, so a formally empty shell has one too.", "Energies are from the Fermi level, and states are counted down to −12 eV, or −17 for In 5s and In 5p. A shell may have gaps between its marks, so its centre is a mean and needn't be a level. Weight in a distant band can pull a mark far out, and the centre too.", "Densities of states are of both spins, and are converged to about 5%, except beside narrow peaks and in dips. Those at the Fermi level are averaged over about 0.1 eV, so beside a steep edge they take in its tail.", "The rest of the states lies in shells that aren't named, such as most elements' outer s, or in no orbital, as between the atoms. Most metals' empty p shells aren't projected on, so their neighbours' counts and shares take in part of that weight.", "These states are calculated without spin–orbit coupling, which would split Au 5d and In 5p."], "structure": {"cell": {"a": 4.004, "c": 3.584}, "sites": [["Ni", "2e", 0, 0.5, 0.5], ["Au", "1a", 0, 0, 0], ["In", "1c", 0.5, 0.5, 0]], "relaxed_in": "r²SCAN", "starting_structure": "a calculated one from the Alexandria database"}, "values": {"filled_shells": {"Ni 3d": {"electrons_per_atom": 9.0, "centre_eV": -1.38, "lower_mark_eV": -3.0, "upper_mark_eV": -0.6}, "Au 5d": {"electrons_per_atom": 9.6, "centre_eV": -5.15, "lower_mark_eV": -6.2, "upper_mark_eV": -2.8}, "In 5s": {"electrons_per_atom": 1.3, "centre_eV": -6.45, "lower_mark_eV": -9.2, "upper_mark_eV": -1.5}, "In 5p": {"electrons_per_atom": 2.4, "centre_eV": -4.25, "lower_mark_eV": -7.6, "upper_mark_eV": -1.5}}, "states_at_the_fermi_level_per_eV_per_atom": 0.24, "mean_states_per_eV_per_atom_in_ranges_from_the_fermi_level": {"−1.5 to 0 eV": 2.02, "−0.3 to 0 eV": 0.42, "0 to 0.3 eV": 0.27, "0 to 1.5 eV": 0.37}, "shares_at_the_fermi_level_percent": {"Ni 3d": 60, "In 5p": 15, "In 5s": 8, "Au 5d": 5, "the rest": 12}, "states_at_the_fermi_level_per_eV_per_atom_of_its_element": {"Ni 3d": 0.29, "Au 5d": 0.046, "In 5s": 0.078, "In 5p": 0.14}}, "ground_state": {"method": "r²SCAN", "program": "our DFT code", "energy_above_hull_meV_per_atom": 44, "magnetic_order": "none"}, "notes_on_the_results": {"notes": ["Within 1.5 eV of the Fermi level the density of states, per eV and atom and averaged over about 0.1 eV, is highest (3.77) at −1.05 eV. It stays above half of that from −1.88 to −0.78 eV, which reaches beyond those 1.5 eV. Within 1.5 eV of the Fermi level it is lowest (0.24) at +0.05 eV."]}, "run_times": {"this_property": ["Our DFT code, r²SCAN single point with density of states (4 atoms, 810 k-points, 4,608-point k-mesh for the density of states): 27 s on 4 vCPUs (AMD EPYC)."]}}